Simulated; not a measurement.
{"formula": "Ca2Cu2Ga", "space_group": "Immm", "property": "surface energy and work function", "of": {"face": "(0 1 1)", "termination": "Ca, with Cu at 0.24 Å beneath it as cut"}, "method": {"name": "r²SCAN on a slab", "program": "dft", "known_error": "In our r²SCAN tests, work functions were 0.2 eV too low on average and up to 0.7 (37 faces of 16 crystals), and five elements' mean surface energies within 21% of measurement; compounds' are untested."}, "notes": ["The surface stress is rough: in our test on one face of a metal, it went from 0.8 to 1.9 N/m with the mesh and the thickness.", "The slab is bare and stoichiometric. A learned potential (PET-OMat) chose its cut and starting positions, from which r²SCAN relaxed it. A reconstruction may have been missed, and no other thickness was tried."], "values": {"surface_energy_J_per_m2": 0.8, "work_function_eV": 2.54, "tensile_surface_stress_averaged_over_directions_N_per_m": 0.5, "outer_atoms_move_out_from_slab_middle_A": {"Ca": 0.07}}, "structure": {"cell": {"a": 4.264, "b": 5.358, "c": 8.969}, "sites": [["Ca", "4i", 0, 0, 0.3058], ["Cu", "4g", 0, 0.2529, 0], ["Ga", "2b", 0, 0.5, 0.5]], "relaxed_in": "r²SCAN", "starting_structure": "a calculated one from the Materials Project", "slab": {"atoms": 15, "thickness_A": 13.8, "surface_cell": {"a": 4.26, "b": 5.64, "gamma": 67.8}}}, "ground_state": {"method": "r²SCAN", "program": "dft", "energy_above_hull_meV_per_atom": 0, "magnetic_order": "none"}, "notes_on_the_results": {"notes": ["The cut breaks 18.0 Ca–Cu (3.05 Å), 13.5 Ca–Ca (3.48 to 3.57 Å), 9.0 Ca–Ga (3.20 Å) and 4.5 Cu–Cu (2.65 Å) bonds per nm², for the two new faces together."]}, "run_times": {"this_property": ["The learned potential PET-OMat, first guess at the structure, which DFT may not use (5 atoms): 10 s on 4 vCPUs (AMD EPYC).", "The learned potential PET-OMat, screening and relaxations of candidate slabs, 3 runs (at most 112 atoms): from 21 s (1 face) to 76 s (13 faces) on 16 vCPUs (Intel Xeon), summing to 2.1 min.", "r²SCAN relaxation in a fixed cell, 4 runs (cell with vacuum): from 17 s (15 atoms, 63 k-points, 4 steps) to 60 s (40 atoms, 28 k-points, 5 steps) on 16 vCPUs (AMD EPYC), summing to 2.3 min.", "r²SCAN single point, 6 runs: from 22 s (15 atoms, 143 k-points, cell with vacuum) to 67 s (40 atoms, 66 k-points, cell with vacuum) on 16 vCPUs, summing to 3.8 min.", "r²SCAN single point, 2 runs (5 atoms): 37 s (2,057 k-points) and 69 s (2,145 k-points) on 4 vCPUs (AMD EPYC).", "Together these used 2.3 vCPU-hours.", "These runs were for 4 cuts of its faces together."]}}